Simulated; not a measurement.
{"formula": "KH", "space_group": "Fm-3m", "property": "point defect", "of": {"defect": "V on K's site"}, "method": {"name": "r²SCAN supercell at one k-point, searched from several starting structures in PBEsol, corrected for its size, and set against HSE06's band edges", "program": "VASP 6.6.1, with our DFT code for the band edges and the permittivity, and pydefect 0.10.1 for the correction", "known_error": "Twenty-nine levels of Ti to Cu, nearly all in tetrahedral semiconductors, were 0.2 eV from measured ones on average, but both in gaps of over 3.5 eV were 0.8 too high; formation energies were 0.5 eV off for Schottky and Frenkel pairs, nearly all in halides, and a like calculation of neutral oxygen vacancies was 0.8 eV off."}, "notes": ["Only the nearest neighbours are listed, so longer bonds may be left out.", "The remaining notes are on the crystal's structure and ground state.", "The gap in r²SCAN is typically 20 to 30% too narrow, by our tests."], "caution": "Some of these results are doubtful; see the notes after them.", "values": {"stable_charges": null, "transition_levels": null, "formation_energy_with_fermi_level_at_valence_band_top_eV": null, "formation_energy_with_fermi_level_in_mid_gap_eV": null}, "structure": {"cell": {"a": 5.658}, "sites": [["K", "4a", 0, 0, 0], ["H", "4b", 0.5, 0.5, 0.5]], "relaxed_in": "r²SCAN", "starting_structure": "a measured one from the Crystallography Open Database"}, "ground_state": {"method": "r²SCAN", "program": "our DFT code", "energy_above_hull_meV_per_atom": 0, "magnetic_order": "none"}, "notes_on_the_results": {"notes": ["Charges from +4 to 0 were calculated, in a supercell of 54 atoms whose images lie 12.0 Å apart. There, at one mean-value k-point, away from Γ, VASP relaxed 24 defect structures with PBEsol, and then, with r²SCAN, the best at each charge that the defect held. A relaxation stops, often at its first step in the second functional, once it is predicted to gain under 4 meV more in the first or 8 meV in the second, and that gain is counted. One that runs out of steps may have up to 50 meV left. The size correction (after Kumagai and Oba) uses a static permittivity of 7.1.", "The band edges are HSE06's, by our DFT code, 4.5 eV apart. Aligned by the mean electrostatic potential, HSE06's valence-band top lies 0.46 eV below r²SCAN's, and its conduction-band bottom 0.17 eV above r²SCAN's, whose gap is 3.87 eV with the supercell's settings. Unless it is said below, a deep level stays put while those edges move, so its depth changes by that edge's shift.", "The defect's levels aren't settled, since at a charge of +4 and +3 a run didn't finish or didn't settle.", "The study goes on without counting those runs of the defect, so none of the numbers below is settled. As the Fermi level rises through the gap, the defect's charge goes from +2 to +1, then 0. (+2/+1) lies 1.63 eV above the valence-band top and 2.87 eV below the conduction-band bottom. (+1/0) lies 4.18 eV above the valence-band top and 0.32 eV below the conduction-band bottom. At a charge of 0 the electron has a wide orbital made of the band's own states, so that electron's energy is counted from the conduction-band bottom, and moves with it from r²SCAN to HSE06.", "At a charge of +2, with two unpaired electrons and 95% of the atoms' spin on one V, it has 6 H at 1.85 Å, where K had 6 H at 2.83 Å, and 6 H atoms have moved 1.0 Å towards the defect's site. At a charge of +1, with three unpaired electrons and 95% of the atoms' spin on one V, it has 6 H at 1.97 Å, where K had 6 H at 2.83 Å, and 6 H atoms have moved 0.9 Å towards the defect's site. At a charge of 0, with four unpaired electrons and 80% of the atoms' spin on one V, it has 6 H at 1.96 Å, where K had 6 H at 2.83 Å, and 6 H atoms have moved 0.9 Å towards the defect's site.", "Formation energy, not settled: 0.52 eV with the Fermi level in mid-gap (−3.36 eV at the valence-band top and 2.45 eV at the conduction-band bottom), with chemical potentials, counted from the elements at 0 K, of 0.00 eV for V and 0.00 eV for K, in equilibrium with elemental K and elemental V. By these energies the crystal can't form from H₂ at 1000 K and 1 bar (−0.71 eV for H), so the growth that needs the least of that gas is taken, whether or not it is the best. Where the energy is below zero, the defect would form until it had moved the Fermi level.", "At a charge of +2 the defect can capture an electron from the conduction-band bottom, which frees 2.87 eV. Its luminescence isn't settled, since its levels aren't, so these numbers are only for information. The atoms then move, by 2.0 amu^½ Å in mass-weighted distance, and give 0.97 eV to phonons, so the emission peaks at 1.89 eV. Of that relaxation, 0.49 eV is the correction for the cell's size, mostly for the ions' polarisation beyond it. The motion and its forces are only those within the cell. By the forces that set off that motion, the phonons' mean energy is 126 meV, and so the Huang–Rhys factor is 7.7. That makes the band 0.83 eV wide at half its height in the cold, and 0.83 eV at 300 K. The two states' parabolas cross 0.92 eV up, which is the classical barrier to capture without light. Any error in HSE06's gap passes into these energies.", "At a charge of +4 and +3 at least one starting structure didn't settle, or rearranged the whole cell, and is left out. Where V has a partly filled d or f shell, its levels are less sure, since r²SCAN misplaces such a shell. No run was made at a negative charge, since the search stops where PBEsol shows no level of the defect's own for more electrons, so such a state isn't ruled out.", "The remaining notes are on the crystal's structure and ground state.", "Learned potentials relaxed some other structures of this formula and put them higher, and DFT didn't calculate them, so one may still be lower."]}, "run_times": {"this_property": ["Our DFT code, r²SCAN single point, 2 runs (2 atoms): 2 s (9×9×9 k-mesh) and 4 s (6×6×6 k-mesh) on 4 vCPUs.", "Our DFT code, HSE06 single point with band energies (2 atoms, 5×5×5 k-mesh, bands at 1 k-point): 2 s on 16 vCPUs (Intel Xeon).", "Our DFT code, r²SCAN single point with band energies (2 atoms, 7×7×7 k-mesh, bands at 4 k-points): 6 s on 4 vCPUs (Intel Xeon).", "Our DFT code, r²SCAN DFPT Γ-point phonons, permittivity and Born charges with their ground state (2 atoms, 6×6×6 k-mesh, further k-points of its own for the field's response): 10 s on 4 vCPUs (Intel Xeon).", "pydefect, finite-size charge corrections, 20 runs: 2 to 3 s each on 4 vCPUs, summing to 45 s.", "Its runs, timed or not, include those on the perfect crystal, and any on an element, but not those behind its hull of competing phases."]}}